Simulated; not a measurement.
{"formula": "Sr2MnO4", "space_group": "I4/mmm", "property": "orbital make-up of the electronic states", "method": {"name": "r²SCAN+U (U = 1.7 eV on Mn), with Löwdin's projections of the states", "program": "our DFT code", "known_error": "In our tests on eleven compounds of Cr to Ni, VASP's U, which acts on other orbitals than our DFT code's, gave the d states 1 to 9 points more of the valence edge, in one made the lowest empty state another band's, and moved the d states' centre up by up to 0.4 eV and the anion's p down by up to 0.6 in the five where those were compared, while another choice of orbitals often changes a share by 10 to 60% of itself."}, "notes": ["Our DFT code projects the states on free atoms' orbitals, made orthogonal by Löwdin's method, and our own script averages over energy, so counts and shares are approximate.", "A shell's centre is the mean energy of the middle 80% of its filled states, over all its element's atoms, and its marks are the means around their 10% and 90% points. Its count includes its share of the bonds, so a formally empty shell has one too.", "What a shell has below the lowest energy that is counted, as in the 2s bands of N, O and F, is left out, so its count can be short.", "Energies are from the valence-band top, and states are counted down to −12 eV. A shell may have gaps between its marks, so its centre is a mean and needn't be a level. Weight in a distant band can pull a mark far out, and the centre too.", "The U lowers the filled states of the shell that it acts on and raises the empty ones, so these figures depend on its size.", "The shares of the highest filled and the lowest empty state are means over any states that are degenerate with them. Those within 0.3 eV can differ, since a flatter band nearby can outweigh that state.", "The rest of the states lies in shells that aren't named, such as most elements' outer s, or in no orbital, as between the atoms. Most metals' empty p shells aren't projected on, so their neighbours' counts and shares take in part of that weight.", "The empty d shell of Sr is projected on for the shares, and not for the counts.", "The d shell of Sr is wide enough to take in part of the neighbours' states, so its weight in the filled states can be too high.", "The remaining notes are on the crystal's structure and ground state.", "In our tests on oxides, the gap in r²SCAN with a U missed measured ones by 0.5 eV on average, and was about as often too wide as too narrow.", "r²SCAN+U can choose the wrong magnetic order, or give one to a crystal that really has none."], "structure": {"cell": {"a": 3.789, "c": 12.494}, "sites": [["Sr", "4e", 0, 0, 0.3557], ["Mn", "2a", 0, 0, 0], ["O", "4c", 0, 0.5, 0], ["O", "4e", 0, 0, 0.1554]], "relaxed_in": "r²SCAN+U (U = 1.7 eV on Mn)", "starting_structure": "a measured one from the Crystallography Open Database"}, "values": {"filled_shells": {"Mn 3d": {"electrons_per_atom": 4.8, "centre_eV": -3.9, "lower_mark_eV": -5.2, "upper_mark_eV": -1.0}, "O 2p": {"electrons_per_atom": 5.2, "centre_eV": -1.82, "lower_mark_eV": -4.6, "upper_mark_eV": -0.3}}, "shares_within_0.3_eV_of_the_valence_band_top_percent": {"O 2p": 92, "Mn 3d": 3, "Sr 4d": 3, "the rest": 2}, "shares_within_0.3_eV_of_the_conduction_band_bottom_percent": {"Mn 3d": 80, "O 2p": 11, "Sr 4d": 1, "the rest": 8}, "shares_of_the_highest_filled_state_percent": {"O 2p": 97, "Sr 4d": 1, "the rest": 1}, "shares_of_the_lowest_empty_state_percent": {"Mn 3d": 85, "O 2p": 5, "Sr 4d": 1, "the rest": 9}}, "ground_state": {"method": "r²SCAN+U", "program": "our DFT code", "energy_above_hull_meV_per_atom": 0, "magnetic_order": "antiferromagnetic"}, "run_times": {"this_property": ["Our DFT code, r²SCAN+U single point with density of states, 2 runs (14 atoms, 5×5×5 k-mesh, 11×11×11 k-mesh for the density of states, spin-polarised): 14 to 17 s each on 16 vCPUs (AMD EPYC).", "Of these, the runs added for the analysis of the shells used 4.5 vCPU-minutes.", "Of these, the runs added for the analysis of the band edges used 3.7 vCPU-minutes."]}}